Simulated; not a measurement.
{"formula": "PdIn10S10", "space_group": "Pbam", "property": "electric field gradients and quadrupole couplings", "method": {"name": "r²SCAN+rVV10", "program": "dft", "known_error": "In our tests on 74 crystals, 83 quadrupole couplings of various elements lay typically 10% from the measured ones, and within 25% four times in five, though small ones can be far off."}, "notes": ["The gradients are for atoms at rest. Vzz is the tensor's principal value of largest size. A coupling is the size of eQVzz/h, for the isotope's tabulated quadrupole moment Q (Stone, IAEA, INDC(NDS)-0833, 2021). A site's number counts its element's sites in the structure's order.", "Spin–orbit coupling is left out, which can move the gradients at and beside In. In our tests it moved some heavy elements' by next to nothing, and Bi's in Bi₂Se₃ by over half."], "caution": "Some of these results are doubtful; see the notes after them.", "structure": {"cell": {"a": 11.431, "b": 11.947, "c": 7.355}, "sites": [["Pd", "2a", 0, 0, 0], ["In", "4f", 0, 0.5, 0.2686], ["In", "4g", 0.1667, 0.1512, 0], ["In", "4h", 0.1422, 0.2199, 0.5], ["In", "8i", 0.1246, 0.907, 0.2493], ["S", "4g", 0.1104, 0.6094, 0], ["S", "4h", 0.075, 0.7679, 0.5], ["S", "4h", 0.2219, 0.0334, 0.5], ["S", "8i", 0.1679, 0.3246, 0.219]], "relaxed_in": "r²SCAN+rVV10", "starting_structure": "a calculated one from the Open Quantum Materials Database"}, "values": {"sites": {"Pd": {"Vzz_1e21_V_per_m2": null}, "In1": {"Vzz_1e21_V_per_m2": -9.5, "asymmetry": 0.21, "Vzz_axis": "along c", "isotope": "115In", "quadrupole_coupling_size_MHz": 177, "highest_NQR_line_MHz": 29.4}, "In2": {"Vzz_1e21_V_per_m2": -16.6, "asymmetry": 0.66, "Vzz_axis": "towards a neighbouring Pd", "isotope": "115In", "quadrupole_coupling_size_MHz": 309, "highest_NQR_line_MHz": 49.7}, "In3": {"Vzz_1e21_V_per_m2": 8.35, "asymmetry": 0.49, "Vzz_axis": "at 87° to its shortest bond (to S)", "isotope": "115In", "quadrupole_coupling_size_MHz": 156, "highest_NQR_line_MHz": 25.5}, "In4": {"Vzz_1e21_V_per_m2": -19.3, "asymmetry": 0.25, "Vzz_axis": "towards a neighbouring Pd", "isotope": "115In", "quadrupole_coupling_size_MHz": 361, "highest_NQR_line_MHz": 59.9}, "S1": {"Vzz_1e21_V_per_m2": -11.5, "asymmetry": 0.04, "isotope": "33S", "quadrupole_coupling_size_MHz": 19.3, "highest_NQR_line_MHz": 9.65}, "S2": {"Vzz_1e21_V_per_m2": -2.92, "asymmetry": 0.38, "isotope": "33S", "quadrupole_coupling_size_MHz": 4.9, "highest_NQR_line_MHz": 2.51}, "S3": {"Vzz_1e21_V_per_m2": 6.62, "asymmetry": 0.69, "isotope": "33S", "quadrupole_coupling_size_MHz": 11.1, "highest_NQR_line_MHz": 5.98}, "S4": {"Vzz_1e21_V_per_m2": -3.43, "asymmetry": 0.81, "isotope": "33S", "quadrupole_coupling_size_MHz": 5.76, "highest_NQR_line_MHz": 3.18}}}, "ground_state": {"method": "r²SCAN+rVV10", "program": "dft", "energy_above_hull_meV_per_atom": 49, "magnetic_order": "none"}, "notes_on_the_results": {"notes": ["In 10²¹ V/m², Vzz comes out as +3.0 (asymmetry 0.31) at Pd. That isn't given as a value, since it's what is left of large parts that cancel, on which our codes have disagreed.", "By Löwdin's projections, In1's p orbital along the axis of Vzz holds 0.57 electrons, and the two across it 0.41 each on average; In2's p orbital along the axis of Vzz holds 0.66 electrons, and the two across it 0.45 each on average; In4's p orbital along the axis of Vzz holds 0.68 electrons, and the two across it 0.45 each on average. These counts move charge from anions to cations, so they compare only between sites with like neighbours, and to about 0.03 electron. In our tests such counts followed large changes of a gradient, but not always those of about 10%.", "Where the asymmetry is near 1, Vzz's sign and axis say little.", "The remaining notes are on the crystal's structure and ground state.", "In r²SCAN+rVV10, a gap as narrow as this crystal's is often half the real one, or less."]}, "run_times": {"this_property": ["r²SCAN+rVV10 single point with electric field gradients (42 atoms, 54 k-points): 57 s on 16 vCPUs (Intel Xeon).", "r²SCAN+rVV10 single point (42 atoms, 54 k-points): 2.4 min on 16 vCPUs (Intel Xeon).", "Together these used 53 vCPU-minutes."]}}